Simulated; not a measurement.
{"formula": "Cs4OIBr", "space_group": "P2_1/m", "property": "electric field gradients and quadrupole couplings", "method": {"name": "r²SCAN+rVV10", "program": "dft", "known_error": "In our tests on 74 crystals, 83 quadrupole couplings of various elements lay typically 10% from the measured ones, and within 25% four times in five, though small ones can be far off."}, "notes": ["The gradients are for atoms at rest. Vzz is the tensor's principal value of largest size. A coupling is the size of eQVzz/h, for the isotope's tabulated quadrupole moment Q (Stone, IAEA, INDC(NDS)-0833, 2021). A site's number counts its element's sites in the structure's order.", "Spin–orbit coupling is left out, which can move the gradients at and beside I. In our tests it moved some heavy elements' by next to nothing, and Bi's in Bi₂Se₃ by over half.", "The remaining notes are on the crystal's structure and ground state.", "The gap in r²SCAN+rVV10 is typically 20 to 30% too narrow, by our tests."], "caution": "Some of these results are doubtful; see the notes after them.", "structure": {"cell": {"a": 7.207, "b": 7.861, "c": 11.504, "beta": 114.08}, "sites": [["Cs", "2e", 0.1356, 0.25, 0.4584], ["Cs", "2e", 0.1257, 0.25, 0.8521], ["Cs", "4f", 0.5677, -0.0035, 0.7636], ["O", "2e", 0.3217, 0.25, 0.7098], ["I", "2e", 0.7919, 0.25, 0.0874], ["Br", "2e", 0.6951, 0.25, 0.5334]], "relaxed_in": "r²SCAN+rVV10", "starting_structure": "a calculated one from the Alexandria database"}, "values": {"sites": {"Cs1": {"Vzz_1e21_V_per_m2": -15.4, "asymmetry": 0.49, "isotope": "133Cs", "quadrupole_coupling_size_MHz": 1.28, "highest_NQR_line_MHz": 0.266}, "Cs2": {"Vzz_1e21_V_per_m2": -12.9, "asymmetry": 0.37, "isotope": "133Cs", "quadrupole_coupling_size_MHz": 1.07, "highest_NQR_line_MHz": 0.226}, "Cs3": {"Vzz_1e21_V_per_m2": -8.52, "asymmetry": 0.75, "isotope": "133Cs", "quadrupole_coupling_size_MHz": 0.707, "highest_NQR_line_MHz": 0.142}, "O": {"Vzz_1e21_V_per_m2": -1.04, "asymmetry": 0.45, "isotope": "17O", "quadrupole_coupling_size_MHz": 0.641, "highest_NQR_line_MHz": 0.186}, "I": {"Vzz_1e21_V_per_m2": -3.99, "asymmetry": 0.87, "isotope": "127I", "quadrupole_coupling_size_MHz": 66.4, "highest_NQR_line_MHz": 17.9}, "Br": {"Vzz_1e21_V_per_m2": -3.2, "asymmetry": 0.03, "Vzz_axis": "along a (towards a neighbouring Cs)", "isotope": "79Br", "quadrupole_coupling_size_MHz": 23.9, "highest_NQR_line_MHz": 12.0}}}, "ground_state": {"method": "r²SCAN+rVV10", "program": "dft", "energy_above_hull_meV_per_atom": 78, "magnetic_order": "none"}, "notes_on_the_results": {"notes": ["By Löwdin's projections, Br's p orbital along the axis of Vzz holds 1.81 electrons, and the two across it 1.80 each on average. These counts move charge from anions to cations, so they compare only between sites with like neighbours, and to about 0.03 electron. In our tests an imbalance of under 0.2 electron followed the gradient poorly.", "Where the asymmetry is near 1, Vzz's sign and axis say little.", "The remaining notes are on the crystal's structure and ground state.", "The crystal's relaxation moved far from the starting structure."]}, "run_times": {"this_property": ["r²SCAN+rVV10 single point with electric field gradients (14 atoms, 72 k-points): 20 s on 16 vCPUs (Intel Xeon).", "r²SCAN+rVV10 single point (14 atoms, 72 k-points): 9 s on 16 vCPUs (AMD EPYC).", "Together these used 7.7 vCPU-minutes."]}}